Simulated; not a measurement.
{"formula": "IrGa3", "space_group": "P4_2/mnm", "property": "Bader charges", "method": {"name": "r²SCAN, with Bader's analysis of the density", "program": "our DFT code", "known_error": "In our tests on over 100 crystals, our DFT code's and VASP's mean charges of an element differed by 0.01 e in the median, and by about 0.3 e at most, in perchlorates, where our DFT code's match a calculation with all the electrons."}, "notes": ["A Bader charge is not an oxidation state: in a salt it's usually smaller, and in an alloy it also counts how the atoms share the space.", "Our own script averages the atoms' charges, and gives any maximum of the density on a bond between two like atoms of a non-metal or metalloid to those atoms.", "The values leave out spin–orbit coupling.", "The remaining notes are on the crystal's structure and ground state.", "In an intermetallic compound, boride, carbide or silicide of a transition metal, the gap in r²SCAN can be too wide as well as too narrow.", "With spin–orbit coupling a gap in r²SCAN is usually too narrow, so it needn't be nearer the real one than the gap without."], "caution": "The crystal's structure or ground state is in some doubt; see the notes after the results.", "values": {"mean_charges_e": {"Ir": -1.3, "Ga": 0.43}, "mean_basin_volumes_Å3": {"Ir": 21.3, "Ga": 16.3}}, "structure": {"cell": {"a": 6.519, "c": 6.61}, "sites": [["Ir", "4f", 0.1603, 0.1603, 0], ["Ga", "4c", 0, 0.5, 0], ["Ga", "8j", 0.3623, 0.3623, 0.2414]], "relaxed_in": "r²SCAN", "starting_structure": "a calculated one from the Materials Project"}, "ground_state": {"method": "r²SCAN", "program": "our DFT code", "energy_above_hull_meV_per_atom": 31, "magnetic_order": "none"}, "notes_on_the_results": {"notes": ["The remaining notes are on the crystal's structure and ground state.", "Another structure of this formula, one built by analogy with a form of IrIn₃, in space group Pnma, lies 23 meV per atom below the crystal."]}, "run_times": {"this_property": ["Our DFT code, r²SCAN single point with Bader charges (16 atoms, 128 k-points): 51 s on 4 vCPUs (AMD EPYC)."]}}